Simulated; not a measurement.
{"formula": "LaIrAs", "space_group": "I4_1md", "property": "surface energy and work function", "of": {"face": "(1 0 1)", "terminations": ["La, with Ir at 0.66 Å beneath it as cut", "La, with As at 0.69 Å beneath it as cut"]}, "method": {"name": "r²SCAN on a slab", "program": "dft", "known_error": "In our r²SCAN tests, work functions were 0.2 eV too low on average and up to 0.7 (37 faces of 16 crystals), and five elements' mean surface energies within 21% of measurement; compounds' are untested."}, "notes": ["The surface stress is rough: in our test on one face of a metal, it went from 0.8 to 1.9 N/m with the mesh and the thickness.", "The cut breaks 15.3 La–As (3.21 to 3.31 Å), 15.3 La–Ir (3.22 to 3.25 Å) and 3.1 Ir–As (2.46 Å) bonds per nm², for the two new faces together.", "The slab's two sides differ, so its energy and stress are their means, and any pair of numbers is in the order of the terminations.", "The slab is bare and stoichiometric. A learned potential (PET-OMat) chose its cut and starting positions, from which r²SCAN relaxed it, with its middle held. A reconstruction may have been missed, and no other thickness was tried.", "The values leave out spin–orbit coupling."], "structure": {"cell": {"a": 4.225, "c": 14.901}, "sites": [["La", "4a", 0, 0, 0], ["Ir", "4a", 0, 0, 0.4135], ["As", "4a", 0, 0, 0.5792]], "relaxed_in": "r²SCAN", "starting_structure": "a calculated one from the Materials Project", "slab": {"atoms": 24, "thickness_A": 16.3, "surface_cell": {"a": 4.22, "b": 8.03, "gamma": 105.3}}}, "values": {"mean_surface_energy_J_per_m2": 1.19, "work_function_eV": [2.61, 2.67], "mean_tensile_surface_stress_averaged_over_directions_N_per_m": 1.0, "outer_atoms_move_out_from_slab_middle_A": [{"La": -0.26}, {"La": -0.36}]}, "ground_state": {"method": "r²SCAN", "program": "dft", "energy_above_hull_meV_per_atom": 56, "magnetic_order": "none"}, "run_times": {"this_property": ["The learned potential PET-OMat, first guess at the structure, which DFT may not use (6 atoms): 9 s on 4 vCPUs (Intel Xeon).", "The learned potential PET-OMat, screening and relaxations of candidate slabs, 3 runs (at most 112 atoms): from 24 s (1 face) to 2.2 min (12 faces) on 16 vCPUs (AMD EPYC), summing to 3.2 min.", "r²SCAN relaxation in a fixed cell, 4 runs (cell with vacuum): from 24 s (12 atoms, 81 k-points, 5 steps) to 2.0 min (24 atoms, 45 k-points, 8 steps) on 16 vCPUs (AMD EPYC), summing to 5.0 min.", "r²SCAN single point, 5 runs: from 20 s (12 atoms, 169 k-points, cell with vacuum) to 97 s (24 atoms, 91 k-points, cell with vacuum) on 16 vCPUs (AMD EPYC), summing to 4.7 min.", "r²SCAN single point, 3 runs (6 atoms): from 94 s (1,521 k-points) to 2.7 min (1,680 k-points) on 4 vCPUs (AMD EPYC), summing to 6.7 min.", "Together these used 3.9 vCPU-hours.", "These runs were for 4 cuts of its faces together."]}}